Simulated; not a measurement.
{"formula": "Ti2AlC", "space_group": "P6_3/mmc", "property": "the elastic constants, and the bulk, shear and Young's moduli", "method": {"name": "small strains, starting from the crystal as relaxed in vdW-DF3-opt2", "program": "VASP 6.6.1", "run_in": "vdW-DF3-opt2", "as_run": ["VASP strained the relaxed crystal, in vdW-DF3-opt2."], "in_general": "The cell is strained slightly along each independent direction, its atoms are relaxed, and the elastic constants are read from the stresses, in the ground state's own method and magnetic order. The moduli are Hill's means for a dense polycrystal at 0 K. They say how a perfect crystal gives at first, and nothing of when it yields or breaks. Our DFT code, VASP or ABINIT gives the forces and stresses, and our own scripts fit the constants to them. Outside our DFT code they also relax the atoms, and they correct VASP's stress for its cutoff."}, "notes": ["VASP strained the relaxed crystal, in vdW-DF3-opt2."], "structure": {"cell": {"a": 3.052, "c": 13.645}, "sites": [["Ti", "4f", "1/3", "2/3", 0.5837], ["Al", "2c", "1/3", "2/3", 0.25], ["C", "2a", 0, 0, 0]], "relaxed_in": "vdW-DF3-opt2", "starting_structure": "a calculated one from the Materials Project"}, "values": {"bulk_modulus_in_GPa": 142, "shear_modulus_in_GPa": 117, "Young's_modulus_in_GPa": 275}, "notes_on_the_results": {"notes": ["Elastic constants in GPa (atoms relaxed under strains of about 2%, x along a and y in the plane of a and b): C₁₁ = 310, C₁₂ = 63.9, C₁₃ = 64.2, C₃₃ = 279, C₄₄ = 113.", "A polycrystal, by Hill's mean: bulk modulus 142 GPa, shear modulus 117 GPa, Young's modulus 275 GPa, Poisson's ratio 0.18."]}, "run_times": {"this_calculation": ["The learned potential PET-OMat, finite-difference Hessian to precondition DFT's relaxation, 4 runs (8 atoms): 6 s each on 4 vCPUs (AMD EPYC), summing to 24 s.", "VASP, vdW-DF3-opt2 relaxation in a fixed cell for the elastic constants, 4 runs (8 atoms, 2,420 k-points): from 4.1 min (2 steps) to 23 min (3 steps) on 16 vCPUs, summing to 55 min.", "Together these used 15 vCPU-hours."]}}